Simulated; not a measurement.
{"formula": "InV9S12", "space_group": "R-3", "property": "Bader charges", "method": {"name": "r²SCAN, with Bader's analysis of the density", "program": "our DFT code", "known_error": "In our tests on over 100 crystals, our DFT code's and VASP's mean charges of an element differed by 0.01 e in the median, and by about 0.3 e at most, in perchlorates, where our DFT code's match a calculation with all the electrons."}, "notes": ["Sites are numbered by element in the order of the structure's list, and are given only where an element's atoms differ by 0.05 e or more.", "A Bader charge is not an oxidation state: in a salt it's usually smaller, and in an alloy it also counts how the atoms share the space.", "Our own script averages the atoms' charges, and gives any maximum of the density on a bond between two like atoms of a non-metal or metalloid to those atoms.", "The remaining notes are on the crystal's structure and ground state.", "A non-collinear magnetic order, of which none was calculated, may be lower.", "r²SCAN can choose the wrong magnetic order, or give one to a crystal that really has none."], "caution": "The crystal's structure or ground state is in some doubt; see the notes after the results.", "values": {"mean_charges_e": {"In": 0.81, "V": 1.42, "S": -1.13}, "charges_of_unlike_sites_e": {"S1": -1.21, "S2": -1.11, "S3": -1.12, "S4": -1.1}, "mean_basin_volumes_Å3": {"In": 31.3, "V": 9.7, "S": 22.5}}, "structure": {"cell": {"a": 16.081, "c": 10.44}, "sites": [["In", "3a", 0, 0, 0], ["In", "3b", 0, 0, 0.5], ["V", "18f", 0.0497, 0.4584, 0.0847], ["V", "18f", 0.0545, 0.4595, 0.413], ["V", "18f", 0.0557, 0.4623, 0.7534], ["S", "18f", -0.0015, 0.6674, 0.0827], ["S", "18f", 0.0882, 0.8658, 0.5812], ["S", "18f", 0.0891, 0.8685, 0.9161], ["S", "18f", 0.0879, 0.8694, 0.2529]], "relaxed_in": "r²SCAN", "starting_structure": "a calculated one from the Alexandria database"}, "ground_state": {"method": "r²SCAN", "program": "our DFT code", "energy_above_hull_meV_per_atom": 36, "magnetic_order": "antiferromagnetic", "kind_of_order_is_decided_in_this_method": false}, "notes_on_the_results": {"notes": ["The remaining notes are on the crystal's structure and ground state.", "The magnetic order is undecided, since the lowest states are too close to rank with confidence.", "In its magnetic order, a distortion strains the crystal by up to 0.4% and shifts atoms by up to 0.08 Å, which is averaged out in the structure that is given.", "Calculated moments can open a gap as narrow as this crystal's in one that is really a metal, as r²SCAN's do in TaSe₂, though a real gap may also be wider."]}, "run_times": {"this_property": ["Our DFT code, r²SCAN single point with Bader charges (44 atoms, 4×4×4 k-mesh, spin-polarised): 11 min on 16 vCPUs (Intel Xeon)."]}}